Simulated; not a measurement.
{"formula": "YPuTe2", "space_group": "R-3m", "property": "magnetic ground state among collinear orders", "method": {"name": "r²SCAN+rVV10", "program": "dft", "known_error": "On compounds of Ce, Yb and the actinides in our tests, it told rightly whether a magnet has a net moment or is an antiferromagnet in 29 of 41, and gave moments to 30 of 43 that have no magnetic order."}, "notes": ["The moments are spins alone, and a site's is that within a sphere whose radius is about 0.4 of its atom's shortest bond.", "The values with spin–orbit coupling rest on a further run, with no atom moved and the spins started along c. All the others leave it out. A small change in an actinide's spin doesn't show that the coupling matters little.", "The polarisation is averaged over about 0.1 eV.", "A partly filled 5f shell has several states in r²SCAN, and a calculation can end in one that is up to 0.1 eV per atom above the lowest, with another gap and another ranking of the magnetic orders. In our tests, r²SCAN's volumes for metals with moments on plutonium ran from 6% too small to 10% too large.", "The moments on plutonium are the spins alone, without the orbital moment, which opposes the spin and is usually as large or larger. The real moments on plutonium, and their order, may be quite different, and in many such metals they vanish. With five 5f electrons plutonium's real moment is about 1 μB at most, and with six it is zero, so a larger spin here doesn't mean a larger real moment.", "The fillings of the 5f orbitals in these states weren't compared, so some of the difference between them may not be a coupling of the spins.", "DFT can miss strong correlation in the 5f bands of plutonium, so the real states at the Fermi level may be quite different.", "r²SCAN+rVV10 can give a metal moments that are too large, or that the real one lacks, and can choose the wrong order."], "caution": "Some of these results are doubtful; see the notes after them.", "structure": {"cell": {"a": 4.371, "c": 21.804}, "sites": [["Y", "3a", 0, 0, 0], ["Pu", "3b", 0, 0, 0.5], ["Te", "6c", 0, 0, 0.2526]], "relaxed_in": "r²SCAN+rVV10", "starting_structure": "a calculated one from the Alexandria database"}, "values": {"magnetic_order": "ferromagnetic", "kind_of_order_is_decided_in_this_method": true, "net_moment_μB_per_formula_unit": 5.85, "magnetisation_T": 0.57, "site_moments_μB": {"Pu": 5.38}, "spin_polarisation_at_fermi_level_percent": 37, "with_spin_orbit": {"sizes_of_spin_moments_μB": {"Pu": 5.16}, "net_spin_moment_μB_per_formula_unit": 5.65}, "without_it_on_the_same_k_points": {"sizes_of_spin_moments_μB": {"Pu": 5.38}, "net_spin_moment_μB_per_formula_unit": 5.85}, "list_of_orders": [{"order": "parallel spins", "energy_meV_per_magnetic_atom": 0}, {"order": "spins opposed in 2/3 of the Pu–Pu pairs at 4.38 Å and 2/3 at 7.68 Å", "energy_meV_per_magnetic_atom": 38}, {"order": "spins opposed in none of the Pu–Pu pairs at 4.38 Å and all at 7.68 Å", "energy_meV_per_magnetic_atom": 45}, {"order": "spins opposed in none of the Pu–Pu pairs at 4.38 Å and half at 7.68 Å", "energy_meV_per_magnetic_atom": 72}]}, "ground_state": {"method": "r²SCAN+rVV10", "program": "dft", "energy_above_hull_meV_per_atom": 0}, "notes_on_the_results": {"notes": ["By their coarse meshes of k-points, the list's energies can be several meV off.", "This is the lowest state found from nine collinear starts. The list's distances and energies, per Pu, are from rougher runs with fewer k-points, on the structure relaxed from parallel spins. With the two compared states relaxed and with the full k-points, the best other state lies 39 meV per Pu higher. The list leaves out further states, from +81 up.", "Spin–orbit coupling takes the ground state's density of states at the Fermi level from 0.64 to 0.88 per eV per atom. So large a change may come from a sharp peak, and is then unreliable."]}}